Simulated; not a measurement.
{"material": "AgMg(110) on Ta-ended Ta₂B(001) (CuAl₂ structure)", "family": "metal films on borides", "design": {"metal": "AgMg(110)", "substrate": "Ta2B(001):Ta"}, "interface": "AgMg(110) on Ta-ended Ta₂B(001) (CuAl₂ structure)", "metal_structure": "caesium chloride", "model": "A clean film on a clean face, at 0 K. It is strained to a common cell with at least six of its atoms to a layer, and never to a smaller one or a multiple of that, even where the two lattices match, so it usually meets the face at many different sites. The work of adhesion is the work to part them, or twice the metal's surface energy if that is less. The contact angle follows from it by the Young–Dupré equation.", "method": "r²SCAN+rVV10 with PAW at 450 eV, in the DFT code. The learned potential PET-MAD searched for the face's reconstruction and the film's placing, and DFT relaxed the lowest that it found, with the ceramic's lower half held and the film's outer layers rigid. There is no dipole correction. Each material's crystal and surface energy, and an insulator's band edges, were calculated once beforehand, and aren't among this design's timed runs.", "check_against_measurements": {"summary": "The work of adhesion was compared with published wetting, mostly read at second hand (Samsonov 1973, Passerone 2006 and 2007, and others). Nearly all is of liquid drops, whose works were divided by 0.78, the median ratio of the liquids' measured tensions to the calculated surface energies. On 18 pairs, changes were 1.21 J/m² off, against 1.36 for predicting none. All 18 were calculated to wet fully, though 13 were measured at over 90°, perhaps on oxidised faces. Each value is then twice the metal's surface energy, whatever the substrate. With one disputed pair, Cu on TiB₂, the method is no better than predicting no change. The height is unchecked. Those pairs are all on TiB₂, ZrB₂ and HfB₂, so the other borides are unchecked, as are films of Sb, Bi and compounds.", "properties": {"work of adhesion": {"bar": "missed, with an error in a change of 1.21 J/m² where at most 0.45 was allowed, and 55% of signs right where 80% were needed", "least_change_taken_as_resolved": "1.3 J/m²"}}}, "warnings": ["This face's ending names its highest atoms, or an ionic crystal's highest cation, which needn't make up its whole outer plane.", "The film is perfectly ordered, and none of its elements is let gather at a face. Its contact angle is only formal."], "caution": "Some of these results are doubtful; see the notes after them.", "work_of_adhesion_J_per_m2": 2.18, "work_to_part_J_per_m2": 2.96, "work_to_part_before_sides_relax_J_per_m2": 3.14, "work_to_part_by_PET_MAD_J_per_m2": 2.54, "given_back_as_sides_relax_J_per_m2": {"film": 0.15, "ceramic": 0.03}, "contact_angle_degrees": 0, "metal_surface_energy_J_per_m2": 1.09, "ceramic_surface_energy_mean_of_both_faces_J_per_m2": 3.34, "first_layer_above_highest_ceramic_atom_angstrom": 2.5, "first_layer_to_nearest_ceramic_atom": {"Ag–Ta": {"least_angstrom": 2.79, "mean_angstrom": 2.89, "film_atoms": 9, "film_atoms_near_the_least": 9, "near_means_within_angstrom": 0.35}, "Ag–B": {"least_angstrom": 3.46, "mean_angstrom": 3.99, "film_atoms": 9, "film_atoms_near_the_least": 3, "near_means_within_angstrom": 0.35}, "Mg–Ta": {"least_angstrom": 2.93, "mean_angstrom": 2.98, "film_atoms": 9, "film_atoms_near_the_least": 9, "near_means_within_angstrom": 0.35}, "Mg–B": {"least_angstrom": 3.8, "mean_angstrom": 4.1, "film_atoms": 9, "film_atoms_near_the_least": 5, "near_means_within_angstrom": 0.35}}, "in_the_top_angstrom_of_a_cell_of_the_bare_face": "4 Ta", "area_angstrom2": 133.4, "film_principal_strains": [0.0142, -0.0438], "angle_as_laid_between_film_shortest_in_plane_bond_and_face_shortest_repeat_degrees": 0.0, "k_mesh": [5, 1, 1], "crystals": ["Ta₂B is indexed in I4/mcm, with a = 5.775 Å, c = 4.853 Å, as DFT relaxed it. It started from the Crystallography Open Database's entry 1511330, which PET-MAD relaxed first.", "AgMg is indexed in Pm-3m, with a = 3.288 Å, as DFT relaxed it. It started from the Crystallography Open Database's entry 1509456, which PET-MAD relaxed first."], "structure_relaxed_by_PET_MAD": {"cell_angstrom": [[5.775, 0.0, 0.0], [0.0, 23.101, 0.0], [0.0, 0.0, 28.6]], "elements": ["Ta", "Ta", "Ta", "Ta", "Ta", "Ta", "Ta", "Ta", "Ta", "Ta", "Ta", "Ta", "Ta", "Ta", "Ta", "Ta", "B", "B", "B", "B", "B", "B", "B", "B", "Ta", "Ta", "Ta", "Ta", "Ta", "Ta", "Ta", "Ta", "Ta", "Ta", "Ta", "Ta", "Ta", "Ta", "Ta", "Ta", "B", "B", "B", "B", "B", "B", "B", "B", "Ta", "Ta", "Ta", "Ta", "Ta", "Ta", "Ta", "Ta", "Ta", "Ta", "Ta", "Ta", "Ta", "Ta", "Ta", "Ta", "B", "B", "B", "B", "B", "B", "B", "B", "Ta", "Ta", "Ta", "Ta", "Ta", "Ta", "Ta", "Ta", "Ta", "Ta", "Ta", "Ta", "Ta", "Ta", "Ta", "Ta", "B", "B", "B", "B", "B", "B", "B", "B", "Mg", "Mg", "Mg", "Mg", "Mg", "Mg", "Mg", "Mg", "Mg", "Ag", "Ag", "Ag", "Ag", "Ag", "Ag", "Ag", "Ag", "Ag", "Mg", "Mg", "Mg", "Mg", "Mg", "Mg", "Mg", "Mg", "Mg", "Ag", "Ag", "Ag", "Ag", "Ag", "Ag", "Ag", "Ag", "Ag", "Mg", "Mg", "Mg", "Mg", "Mg", "Mg", "Mg", "Mg", "Mg", "Ag", "Ag", "Ag", "Ag", "Ag", "Ag", "Ag", "Ag", "Ag", "Mg", "Mg", "Mg", "Mg", "Mg", "Mg", "Mg", "Mg", "Mg", "Ag", "Ag", "Ag", "Ag", "Ag", "Ag", "Ag", "Ag", "Ag"], "positions_angstrom": [[4.76, 21.186, 13.497], [4.769, 3.906, 13.439], [4.849, 9.681, 13.42], [4.816, 15.43, 13.447], [0.957, 19.186, 13.454], [0.917, 1.916, 13.482], [1.014, 7.678, 13.448], [1.034, 13.384, 13.457], [1.911, 22.062, 13.465], [1.865, 4.831, 13.441], [1.936, 10.53, 13.452], [1.943, 16.257, 13.488], [3.852, 18.31, 13.44], [3.803, 0.979, 13.451], [3.867, 6.805, 13.421], [3.888, 12.579, 13.481], [2.876, 20.202, 12.242], [2.852, 2.897, 12.281], [2.913, 8.669, 12.228], [2.91, 14.426, 12.208], [-0.022, 23.091, 12.327], [-0.011, 5.79, 12.228], [0.022, 11.552, 12.236], [0.012, 17.31, 12.272], [1.913, 18.288, 11.03], [1.894, 0.97, 11.048], [1.916, 6.752, 11.019], [1.926, 12.519, 11.019], [4.802, 19.235, 11.03], [4.786, 1.907, 11.038], [4.814, 7.702, 11.009], [4.82, 13.466, 11.021], [3.856, 22.126, 11.04], [3.846, 4.802, 11.02], [3.872, 10.588, 11.019], [3.872, 16.356, 11.025], [0.958, 21.188, 11.036], [0.956, 3.858, 11.027], [0.991, 9.639, 11.021], [0.981, 15.407, 11.027], [-0.006, -0.001, 9.827], [-0.002, 5.773, 9.85], [0.009, 11.55, 9.841], [0.004, 17.322, 9.834], [2.881, 20.212, 9.863], [2.877, 2.881, 9.849], [2.896, 8.665, 9.842], [2.896, 14.436, 9.866], [4.812, 21.176, 8.572], [4.812, 3.85, 8.572], [4.812, 9.626, 8.572], [4.812, 15.401, 8.572], [0.963, 19.25, 8.572], [0.963, 1.925, 8.572], [0.963, 7.7, 8.572], [0.963, 13.475, 8.572], [1.925, 22.138, 8.572], [1.925, 4.812, 8.572], [1.925, 10.588, 8.572], [1.925, 16.363, 8.572], [3.85, 18.288, 8.572], [3.85, 0.963, 8.572], [3.85, 6.738, 8.572], [3.85, 12.513, 8.572], [2.888, 20.214, 7.351], [2.888, 2.888, 7.351], [2.888, 8.663, 7.351], [2.888, 14.438, 7.351], [5.775, -0.0, 7.35], [5.775, 5.775, 7.35], [5.775, 11.55, 7.35], [5.775, 17.325, 7.35], [1.92, 18.293, 6.147], [1.92, 0.968, 6.147], [1.92, 6.743, 6.147], [1.92, 12.518, 6.147], [4.807, 19.246, 6.148], [4.807, 1.92, 6.148], [4.807, 7.695, 6.148], [4.807, 13.47, 6.148], [3.855, 22.133, 6.148], [3.855, 4.808, 6.148], [3.855, 10.583, 6.148], [3.855, 16.358, 6.148], [0.967, 21.18, 6.148], [0.967, 3.854, 6.148], [0.967, 9.63, 6.148], [0.967, 15.405, 6.148], [5.775, 23.1, 5.5], [5.775, 5.774, 5.5], [5.775, 11.55, 5.5], [5.775, 17.325, 5.5], [2.887, 20.213, 5.5], [2.887, 2.888, 5.5], [2.887, 8.663, 5.5], [2.887, 14.438, 5.5], [3.226, 3.958, 15.999], [4.871, 24.674, 16.108], [-0.326, 6.431, 15.942], [2.236, 11.811, 16.079], [3.604, 9.009, 15.98], [0.122, 14.365, 16.06], [2.462, 19.652, 15.985], [4.016, 16.913, 16.076], [0.539, 22.053, 16.109], [2.426, 6.501, 15.899], [6.276, 3.869, 15.879], [0.775, 9.086, 15.934], [2.972, 14.419, 15.711], [5.182, 11.589, 15.843], [1.087, 17.11, 16.004], [3.542, 22.216, 15.956], [5.221, 19.509, 15.938], [1.994, 24.534, 16.049], [4.194, 5.326, 18.492], [0.48, 2.739, 18.462], [2.13, 7.882, 18.394], [4.138, 13.032, 18.311], [0.297, 10.471, 18.371], [2.204, 15.602, 18.327], [4.239, 20.727, 18.368], [0.291, 18.184, 18.422], [2.345, 23.238, 18.452], [1.309, 5.303, 18.282], [3.353, 2.687, 18.446], [5.033, 7.935, 18.344], [1.251, 13.045, 18.38], [3.19, 10.441, 18.423], [5.085, 15.615, 18.424], [1.344, 20.69, 18.419], [3.182, 18.19, 18.416], [5.22, 23.264, 18.463], [2.27, 4.034, 20.775], [4.195, 24.568, 20.775], [0.344, 6.6, 20.775], [2.27, 11.734, 20.775], [4.195, 9.167, 20.775], [0.344, 14.301, 20.775], [2.27, 19.434, 20.775], [4.195, 16.868, 20.775], [0.344, 22.001, 20.775], [3.232, 6.6, 20.775], [5.157, 4.034, 20.775], [1.307, 9.167, 20.775], [3.232, 14.301, 20.775], [5.157, 11.734, 20.775], [1.307, 16.868, 20.775], [3.232, 22.001, 20.775], [5.157, 19.434, 20.775], [1.307, 24.568, 20.775], [4.195, 5.317, 23.1], [0.344, 2.75, 23.1], [2.27, 7.884, 23.1], [4.195, 13.017, 23.1], [0.344, 10.451, 23.1], [2.27, 15.584, 23.1], [4.195, 20.718, 23.1], [0.344, 18.151, 23.1], [2.27, 23.284, 23.1], [1.307, 5.317, 23.1], [3.232, 2.75, 23.1], [5.157, 7.884, 23.1], [1.307, 13.017, 23.1], [3.232, 10.451, 23.1], [5.157, 15.584, 23.1], [1.307, 20.718, 23.1], [3.232, 18.151, 23.1], [5.157, 23.284, 23.1]]}, "structure_relaxed_by_DFT": {"cell_angstrom": [[5.775, 0.0, 0.0], [0.0, 23.101, 0.0], [0.0, 0.0, 28.6]], "elements": ["Ta", "Ta", "Ta", "Ta", "Ta", "Ta", "Ta", "Ta", "Ta", "Ta", "Ta", "Ta", "Ta", "Ta", "Ta", "Ta", "B", "B", "B", "B", "B", "B", "B", "B", "Ta", "Ta", "Ta", "Ta", "Ta", "Ta", "Ta", "Ta", "Ta", "Ta", "Ta", "Ta", "Ta", "Ta", "Ta", "Ta", "B", "B", "B", "B", "B", "B", "B", "B", "Ta", "Ta", "Ta", "Ta", "Ta", "Ta", "Ta", "Ta", "Ta", "Ta", "Ta", "Ta", "Ta", "Ta", "Ta", "Ta", "B", "B", "B", "B", "B", "B", "B", "B", "Ta", "Ta", "Ta", "Ta", "Ta", "Ta", "Ta", "Ta", "Ta", "Ta", "Ta", "Ta", "Ta", "Ta", "Ta", "Ta", "B", "B", "B", "B", "B", "B", "B", "B", "Mg", "Mg", "Mg", "Mg", "Mg", "Mg", "Mg", "Mg", "Mg", "Ag", "Ag", "Ag", "Ag", "Ag", "Ag", "Ag", "Ag", "Ag", "Mg", "Mg", "Mg", "Mg", "Mg", "Mg", "Mg", "Mg", "Mg", "Ag", "Ag", "Ag", "Ag", "Ag", "Ag", "Ag", "Ag", "Ag", "Mg", "Mg", "Mg", "Mg", "Mg", "Mg", "Mg", "Mg", "Mg", "Ag", "Ag", "Ag", "Ag", "Ag", "Ag", "Ag", "Ag", "Ag", "Mg", "Mg", "Mg", "Mg", "Mg", "Mg", "Mg", "Mg", "Mg", "Ag", "Ag", "Ag", "Ag", "Ag", "Ag", "Ag", "Ag", "Ag"], "positions_angstrom": [[4.768, 21.172, 13.429], [4.789, 3.864, 13.374], [4.874, 9.648, 13.359], [4.828, 15.396, 13.388], [0.946, 19.234, 13.384], [0.93, 1.931, 13.416], [1.01, 7.695, 13.389], [1.012, 13.428, 13.392], [1.931, 22.103, 13.4], [1.877, 4.837, 13.387], [1.923, 10.555, 13.396], [1.985, 16.302, 13.414], [3.856, 18.303, 13.391], [3.812, 0.966, 13.393], [3.848, 6.764, 13.364], [3.849, 12.529, 13.403], [2.88, 20.208, 12.218], [2.857, 2.894, 12.245], [2.914, 8.67, 12.225], [2.907, 14.43, 12.185], [-0.018, 23.096, 12.284], [-0.009, 5.788, 12.209], [0.014, 11.554, 12.216], [0.018, 17.313, 12.269], [1.929, 18.274, 10.983], [1.912, 0.956, 10.99], [1.935, 6.739, 10.971], [1.939, 12.505, 10.977], [4.823, 19.249, 10.985], [4.804, 1.923, 10.984], [4.823, 7.71, 10.967], [4.831, 13.479, 10.979], [3.843, 22.142, 10.988], [3.836, 4.814, 10.971], [3.857, 10.598, 10.976], [3.86, 16.371, 10.986], [0.95, 21.176, 10.983], [0.944, 3.846, 10.978], [0.971, 9.623, 10.977], [0.964, 15.399, 10.983], [-0.006, 0.0, 9.796], [-0.002, 5.775, 9.816], [0.005, 11.55, 9.807], [0.004, 17.325, 9.79], [2.885, 20.212, 9.835], [2.879, 2.884, 9.814], [2.894, 8.666, 9.802], [2.894, 14.439, 9.839], [4.812, 21.176, 8.572], [4.812, 3.85, 8.572], [4.812, 9.626, 8.572], [4.812, 15.401, 8.572], [0.963, 19.25, 8.572], [0.963, 1.925, 8.572], [0.963, 7.7, 8.572], [0.963, 13.475, 8.572], [1.925, 22.138, 8.572], [1.925, 4.812, 8.572], [1.925, 10.588, 8.572], [1.925, 16.363, 8.572], [3.85, 18.288, 8.572], [3.85, 0.963, 8.572], [3.85, 6.738, 8.572], [3.85, 12.513, 8.572], [2.888, 20.214, 7.351], [2.888, 2.888, 7.351], [2.888, 8.663, 7.351], [2.888, 14.438, 7.351], [5.775, -0.0, 7.35], [5.775, 5.775, 7.35], [5.775, 11.55, 7.35], [5.775, 17.325, 7.35], [1.92, 18.293, 6.147], [1.92, 0.968, 6.147], [1.92, 6.743, 6.147], [1.92, 12.518, 6.147], [4.807, 19.246, 6.148], [4.807, 1.92, 6.148], [4.807, 7.695, 6.148], [4.807, 13.47, 6.148], [3.855, 22.133, 6.148], [3.855, 4.808, 6.148], [3.855, 10.583, 6.148], [3.855, 16.358, 6.148], [0.967, 21.18, 6.148], [0.967, 3.854, 6.148], [0.967, 9.63, 6.148], [0.967, 15.405, 6.148], [5.775, 23.1, 5.5], [5.775, 5.774, 5.5], [5.775, 11.55, 5.5], [5.775, 17.325, 5.5], [2.887, 20.213, 5.5], [2.887, 2.888, 5.5], [2.887, 8.663, 5.5], [2.887, 14.438, 5.5], [3.269, 4.013, 15.961], [4.896, 24.679, 16.047], [-0.326, 6.496, 15.932], [2.236, 11.806, 16.044], [3.674, 9.062, 15.978], [0.111, 14.364, 16.034], [2.402, 19.604, 15.985], [3.946, 16.902, 16.035], [0.541, 22.051, 16.065], [2.427, 6.56, 15.844], [6.287, 3.912, 15.831], [0.844, 9.129, 15.881], [2.968, 14.397, 15.648], [5.212, 11.596, 15.76], [0.99, 17.09, 15.9], [3.521, 22.194, 15.898], [5.18, 19.498, 15.87], [2.027, 24.552, 15.966], [4.224, 5.343, 18.446], [0.493, 2.743, 18.399], [2.109, 7.898, 18.335], [4.104, 13.048, 18.243], [0.265, 10.493, 18.317], [2.169, 15.612, 18.256], [4.228, 20.737, 18.308], [0.285, 18.19, 18.349], [2.329, 23.248, 18.389], [1.357, 5.295, 18.234], [3.358, 2.7, 18.389], [5.019, 7.962, 18.312], [1.214, 13.053, 18.348], [3.162, 10.458, 18.392], [5.054, 15.63, 18.385], [1.338, 20.699, 18.382], [3.183, 18.187, 18.396], [5.195, 23.283, 18.422], [2.26, 4.049, 20.721], [4.185, 24.583, 20.721], [0.334, 6.616, 20.721], [2.26, 11.75, 20.721], [4.185, 9.183, 20.721], [0.334, 14.316, 20.721], [2.26, 19.45, 20.721], [4.185, 16.883, 20.721], [0.334, 22.017, 20.721], [3.222, 6.616, 20.721], [5.147, 4.049, 20.721], [1.297, 9.183, 20.721], [3.222, 14.316, 20.721], [5.147, 11.75, 20.721], [1.297, 16.883, 20.721], [3.222, 22.017, 20.721], [5.147, 19.45, 20.721], [1.297, 24.583, 20.721], [4.185, 5.333, 23.046], [0.335, 2.766, 23.046], [2.26, 7.9, 23.046], [4.185, 13.033, 23.046], [0.335, 10.466, 23.046], [2.26, 15.6, 23.046], [4.185, 20.733, 23.046], [0.335, 18.166, 23.046], [2.26, 23.3, 23.046], [1.297, 5.333, 23.046], [3.222, 2.766, 23.046], [5.147, 7.9, 23.046], [1.297, 13.033, 23.046], [3.222, 10.466, 23.046], [5.147, 15.6, 23.046], [1.297, 20.733, 23.046], [3.222, 18.166, 23.046], [5.147, 23.3, 23.046]]}, "work_of_adhesion_is_capped": "The calculated work to part is larger than the metal's own work of cohesion, so the work of adhesion is the latter. The work to part is the interface's, and a margin of under about 0.1 J/m² doesn't settle which would break first.", "notes_on_the_results": {"warnings": ["The first layer's atoms have moved sideways against one another by 0.6 Å in rms, so that layer has turned or rearranged under the rest of the film, and the results are for that structure. In PET-MAD this placing takes 2.54 J/m² to part, against a median of 2.53 for all 16."]}, "run_times": ["search of a film's placings with PET-MAD (168 atoms): 89 s on 16 vCPUs (Intel Xeon).", "r²SCAN+rVV10 relaxation of a slab, 5 runs (72 to 168 atoms): 60 to 783 s each on 16 vCPUs (AMD EPYC, Intel Xeon)."]}